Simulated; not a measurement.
{"formula": "CsHS2O6F2", "space_group": "C2/c", "property": "electronic permittivity and Born charges", "method": {"name": "HSE06 perturbation theory, with the ions held, on the structure from r²SCAN", "program": "dft", "known_error": "In our tests of HSE06 on 19 crystals without moments, the electronic permittivity was typically 2% from the measured one, and at worst 35% too low, but no tested crystal was molecular or hydrogen-bonded."}, "notes": ["The indices and the reflectance, at normal incidence, hold well below the gap and above the vibrations, and the polarisability is by Clausius and Mossotti's relation. A single permittivity is a mean over directions, and the single index and the reflectance follow from the mean electronic permittivity. The principal indices are listed lowest first, and the birefringence is their spread.", "Tensors have x along a and y in the plane of a and b, and a Born tensor is that of the atom at its site's listed position, with a row for each direction of the field. An element's sites are numbered in the structure's order.", "The remaining notes are on the crystal's structure and ground state.", "The gap in r²SCAN is typically 20 to 30% too narrow, by our tests."], "caution": "Some of these results are doubtful; see the notes after them.", "values": {"electronic_permittivity": 2.08, "refractive_index": 1.44, "principal_refractive_indices": [1.426, 1.428, 1.472], "birefringence": 0.046, "reflectance_below_the_gap": 0.033, "electronic_polarisability_Å3_per_formula_unit": 12.1, "electronic_permittivity_tensor": [[2.06, 0, -0.05], [0, 2.04, 0], [-0.05, 0, 2.14]], "born_charges_e": [{"site": "Cs", "mean": 1.37, "tensor": [[1.42, 0, 0.02], [0, 1.38, 0], [-0.01, 0, 1.3]]}, {"site": "H", "mean": 1.1, "tensor": [[0.98, 0.55, -0.63], [0.62, 0.88, -0.56], [-1.33, -1.08, 1.45]]}, {"site": "S", "mean": 3.3, "tensor": [[3.04, 0.05, -0.27], [0.04, 3.16, -0.14], [0.12, 0.04, 3.71]]}, {"site": "O1", "mean": -1.12, "tensor": [[-1.06, -0.37, -0.07], [-0.47, -1.22, -0.2], [-0.21, -0.3, -1.09]]}, {"site": "O2", "mean": -1.11, "tensor": [[-1.45, -0.24, 0.35], [-0.2, -0.81, 0.07], [0.35, 0.06, -1.08]]}, {"site": "O3", "mean": -1.43, "tensor": [[-0.95, -0.31, 0.31], [-0.31, -0.92, 0.41], [0.51, 0.49, -2.42]]}, {"site": "F", "mean": -0.87, "tensor": [[-0.78, -0.51, -0.02], [-0.56, -1.34, -0.08], [-0.1, -0.14, -0.5]]}]}, "structure": {"cell": {"a": 13.642, "b": 7.655, "c": 9.483, "beta": 129.38}, "sites": [["Cs", "4e", 0, 0.1156, 0.25], ["H", "4c", 0.25, 0.25, 0], ["S", "8f", 0.1711, 0.3474, 0.7179], ["O", "8f", 0.0768, 0.2142, 0.6455], ["O", "8f", 0.2193, 0.3853, 0.6245], ["O", "8f", 0.2263, 0.1641, 0.0811], ["F", "8f", 0.1015, 0.4784, 0.2015]], "relaxed_in": "r²SCAN", "starting_structure": "a calculated one from the Materials Project"}, "ground_state": {"method": "r²SCAN", "program": "dft", "energy_above_hull_meV_per_atom": 0, "magnetic_order": "none"}, "notes_on_the_results": {"notes": ["The structure's stability wasn't tested in HSE06. In r²SCAN a vibration at Γ is imaginary, at 303i cm⁻¹."]}, "run_times": {"this_property": ["HSE06 single point (24 atoms, 8 k-points): 15 s on 16 vCPUs (AMD EPYC).", "HSE06 DFPT permittivity and Born charges with their ground state (24 atoms, 8 k-points, further k-points of its own for the field's response): 54 s on 16 vCPUs (AMD EPYC).", "Together these used 18 vCPU-minutes."]}}